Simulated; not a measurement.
{"formula": "LiPbBiBr6", "space_group": "P-31c", "property": "orbital make-up of the electronic states", "method": {"name": "r²SCAN+rVV10, with Löwdin's projections of the states", "program": "our DFT code", "known_error": "In our tests on 61 crystals, our DFT code and VASP agreed within 0.05 eV on a centre and 1 point on a share nine times in ten, but another choice of orbitals often changes a share by 10 to 60% of itself, and typically moves a centre by 0.1 eV, or by 0.3 for an early metal's d and 0.7 for a metal's p."}, "notes": ["Our DFT code projects the states on free atoms' orbitals, made orthogonal by Löwdin's method, and our own script averages over energy, so counts and shares are approximate.", "A shell's centre is the mean energy of the middle 80% of its filled states, over all its element's atoms, and its marks are the means around their 10% and 90% points. Its count includes its share of the bonds, so a formally empty shell has one too.", "Energies are from the valence-band top, and states are counted down to −17 eV. A shell may have gaps between its marks, so its centre is a mean and needn't be a level. Weight in a distant band can pull a mark far out, and the centre too.", "The shares of the highest filled and the lowest empty state are means over any states that are degenerate with them. Those within 0.3 eV can differ, since a flatter band nearby can outweigh that state.", "The rest of the states lies in shells that aren't named, such as most elements' outer s, or in no orbital, as between the atoms. Most metals' empty p shells aren't projected on, so their neighbours' counts and shares take in part of that weight.", "These states are calculated without spin–orbit coupling, which would split Bi 6p, Br 4p and Pb 6p.", "The remaining notes are on the crystal's structure and ground state.", "Without spin–orbit coupling, the gap in r²SCAN+rVV10 of a compound of Pb, Bi or Po can be far wider than the real one, as it is in PbTe and Bi₂Te₃.", "With spin–orbit coupling a gap in r²SCAN+rVV10 is usually too narrow, so it needn't be nearer the real one than the gap without."], "structure": {"cell": {"a": 7.087, "c": 13.084}, "sites": [["Li", "2c", "1/3", "2/3", 0.25], ["Pb", "2b", 0, 0, 0], ["Bi", "2d", "2/3", "1/3", 0.25], ["Br", "12i", 0.0152, 0.3628, 0.1276]], "relaxed_in": "r²SCAN+rVV10", "starting_structure": "a calculated one from the Alexandria database"}, "values": {"filled_shells": {"Pb 6s": {"electrons_per_atom": 2.0, "centre_eV": -6.71, "lower_mark_eV": -8.0, "upper_mark_eV": -1.0}, "Pb 6p": {"electrons_per_atom": 1.3, "centre_eV": null, "lower_mark_eV": null, "upper_mark_eV": -1.8}, "Bi 6s": {"electrons_per_atom": 2.0, "centre_eV": -9.7, "lower_mark_eV": -12.9, "upper_mark_eV": -3.1}, "Bi 6p": {"electrons_per_atom": 2.0, "centre_eV": null, "lower_mark_eV": null, "upper_mark_eV": -2.5}, "Br 4p": {"electrons_per_atom": 5.4, "centre_eV": -1.84, "lower_mark_eV": -3.5, "upper_mark_eV": -0.8}}, "shares_within_0.3_eV_of_the_valence_band_top_percent": {"Br 4p": 80, "Bi 6s": 9, "Pb 6s": 9, "Bi 6p": 1, "Pb 6p": 1, "the rest": 1}, "shares_within_0.3_eV_of_the_conduction_band_bottom_percent": {"Bi 6p": 41, "Pb 6p": 32, "Br 4p": 16, "the rest": 11}, "shares_of_the_highest_filled_state_percent": {"Br 4p": 80, "Bi 6s": 10, "Pb 6s": 10, "the rest": 1}, "shares_of_the_lowest_empty_state_percent": {"Bi 6p": 39, "Pb 6p": 38, "Br 4p": 13, "the rest": 10}}, "ground_state": {"method": "r²SCAN+rVV10", "program": "our DFT code", "energy_above_hull_meV_per_atom": 19, "magnetic_order": "none"}, "notes_on_the_results": {"notes": ["Part of Pb 6p lies far down, among the s bands, which pull its lower mark down to −14.2 eV, and can pull its centre too, which comes out at −4.10 eV, so neither is given as a value.", "Part of Bi 6p lies far down, among the s bands, which pull its lower mark down to −12.8 eV, and can pull its centre too, which comes out at −4.27 eV, so neither is given as a value."]}, "run_times": {"this_property": ["Our DFT code, r²SCAN+rVV10 single point with density of states (18 atoms, 48 k-points, 405-point k-mesh for the density of states): 41 s on 16 vCPUs (Intel Xeon)."]}}